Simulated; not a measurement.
{"series": "GaN with n Yb on cation sites, in a cell of 48 formula units, stress-free", "what_changes": "the number n", "about": "These values are gathered from the members' own records, and the series may have further members that aren't given here. A pair of members is compared in the methods that have both. The methods disagree on it if two put it in opposite orders, each by more than any stated margin, and it's otherwise too close to tell if one is within that margin. Signs are counted likewise. A percentage is null where the mean size is within the margin. Agreement between methods doesn't show that they're right.", "quantities": [{"quantity": "the rock salt phase's energy over the wurtzite phase's, in meV per formula unit", "methods_and_checks": ["DFT, from structures that the learned potential PET-MAD proposed. Each semilocal functional has its own relaxations, and any other method is a single point on those of r²SCAN+rVV10. Rock salt's cations are always quasi-random. The nearest checks against measurements follow, for r²SCAN+rVV10. The dopant's share past which rock salt is lower than wurtzite, against where it first appears in films: 33% off on 4 values (mark 25%). This missed our marks. It's 49% against 35 to 40% in AlScN, 37% against 58% in ZnMgO, and 19% against 30% in AlCrN."], "members": [{"member": "n = 0 (Ga48N48)", "r²SCAN+rVV10": 891.3, "r²SCAN": 947.1, "PBEsol": 860.5, "LDA": 880.6, "HSE06": 955.1, "RPA@r²SCAN": 882.7}, {"member": "n = 2 (Ga46Yb2N48)", "r²SCAN+rVV10": 817.7, "r²SCAN": 873.6, "PBEsol": 784.8, "LDA": 801.8, "HSE06": 883.7}, {"member": "n = 4 (Ga44Yb4N48)", "r²SCAN+rVV10": 744.8, "r²SCAN": 800.8, "PBEsol": 711.5, "LDA": 725.1, "HSE06": 812.6}, {"member": "n = 8 (Ga40Yb8N48)", "note": "Its own record lists a doubt. In r²SCAN, the rock salt phase distorted past our own limit of 0.40 Å rms. In PBEsol, the rock salt phase distorted past our own limit of 0.40 Å rms.", "r²SCAN+rVV10": 631.0, "LDA": 606.5, "HSE06": 700.1}, {"member": "n = 12 (Ga36Yb12N48)", "r²SCAN+rVV10": 517.4, "r²SCAN": 567.8, "PBEsol": 488.2, "LDA": 493.0, "HSE06": 583.0}, {"member": "n = 16 (Ga32Yb16N48)", "note": "Its own record lists a doubt. In r²SCAN, the rock salt phase distorted past our own limit of 0.40 Å rms.", "r²SCAN+rVV10": 398.2, "PBEsol": 376.4, "LDA": 377.8, "HSE06": 457.3}], "agreement": {"margin": 2.0, "all methods": {"on_each_member's_sign": {"agree": 6, "disagree": 0}, "on_each_pair's_order": {"agree": 15, "disagree": 0}}, "LDA against r²SCAN+rVV10": {"on_each_member's_sign": {"agree": 6, "disagree": 0}, "on_each_pair's_order": {"agree": 15, "disagree": 0}, "mean_difference": -19.3, "mean_absolute_difference_as_percent_of_the_mean_size": 2.9, "mean_absolute_difference_in_changes_between_members_as_percent_of_their_mean_size": 2.7}, "HSE06 against r²SCAN+rVV10": {"on_each_member's_sign": {"agree": 6, "disagree": 0}, "on_each_pair's_order": {"agree": 15, "disagree": 0}, "mean_difference": 65.2, "mean_absolute_difference_as_percent_of_the_mean_size": 9.8, "mean_absolute_difference_in_changes_between_members_as_percent_of_their_mean_size": 1.8}, "PBEsol against r²SCAN+rVV10": {"on_each_member's_sign": {"agree": 5, "disagree": 0}, "on_each_pair's_order": {"agree": 10, "disagree": 0}, "mean_difference": -29.6, "mean_absolute_difference_as_percent_of_the_mean_size": 4.4, "mean_absolute_difference_in_changes_between_members_as_percent_of_their_mean_size": 2.1}, "r²SCAN against r²SCAN+rVV10": {"on_each_member's_sign": {"agree": 4, "disagree": 0}, "on_each_pair's_order": {"agree": 6, "disagree": 0}, "mean_difference": 54.5, "mean_absolute_difference_as_percent_of_the_mean_size": 7.3, "mean_absolute_difference_in_changes_between_members_as_percent_of_their_mean_size": 1.4}}}, {"quantity": "the wurtzite phase's gap, in eV", "methods_and_checks": ["DFT, from structures that the learned potential PET-MAD proposed. Each semilocal functional has its own relaxations, and any other method is a single point on those of r²SCAN+rVV10. The gap counts a defect's level. The nearest checks against measurements follow. The HSE06 gap, against AlScN, AlBN, AlYN and ZnMgO films: 12% off on 13 values (mark 10%); the changes are 39% off; 7 of 8 go the right way. This missed our marks."], "members": [{"member": "n = 0 (Ga48N48)", "r²SCAN+rVV10": 2.37, "r²SCAN": 2.36, "PBEsol": 1.89, "LDA": 2.13, "HSE06": 3.26, "G₀W₀@r²SCAN": 3.6}, {"member": "n = 2 (Ga46Yb2N48)", "r²SCAN+rVV10": 2.4, "r²SCAN": 2.39, "PBEsol": 1.93, "LDA": 2.16, "HSE06": 3.28}, {"member": "n = 4 (Ga44Yb4N48)", "r²SCAN+rVV10": 2.39, "r²SCAN": 2.38, "PBEsol": 1.93, "LDA": 2.16, "HSE06": 3.25}, {"member": "n = 8 (Ga40Yb8N48)", "r²SCAN+rVV10": 2.39, "r²SCAN": 2.39, "PBEsol": 1.94, "LDA": 2.17, "HSE06": 3.23}, {"member": "n = 12 (Ga36Yb12N48)", "r²SCAN+rVV10": 2.38, "r²SCAN": 2.38, "PBEsol": 1.93, "LDA": 2.15, "HSE06": 3.18}, {"member": "n = 16 (Ga32Yb16N48)", "r²SCAN+rVV10": 2.37, "r²SCAN": 2.37, "PBEsol": 1.94, "LDA": 2.13, "HSE06": 3.16}], "agreement": {"margin": 0.03, "all methods": {"on_each_member's_sign": {"agree": 6, "disagree": 0}, "on_each_pair's_order": {"agree": 0, "disagree": 2, "too_close_to_tell": 13}}, "r²SCAN against r²SCAN+rVV10": {"on_each_member's_sign": {"agree": 6, "disagree": 0}, "on_each_pair's_order": {"agree": 0, "disagree": 0, "too_close_to_tell": 15}, "mean_difference": -0.005, "mean_absolute_difference_as_percent_of_the_mean_size": 0.2, "mean_absolute_difference_in_changes_between_members_as_percent_of_their_mean_size": null}, "PBEsol against r²SCAN+rVV10": {"on_each_member's_sign": {"agree": 6, "disagree": 0}, "on_each_pair's_order": {"agree": 0, "disagree": 0, "too_close_to_tell": 15}, "mean_difference": -0.457, "mean_absolute_difference_as_percent_of_the_mean_size": 19.2, "mean_absolute_difference_in_changes_between_members_as_percent_of_their_mean_size": null}, "LDA against r²SCAN+rVV10": {"on_each_member's_sign": {"agree": 6, "disagree": 0}, "on_each_pair's_order": {"agree": 0, "disagree": 0, "too_close_to_tell": 15}, "mean_difference": -0.233, "mean_absolute_difference_as_percent_of_the_mean_size": 9.8, "mean_absolute_difference_in_changes_between_members_as_percent_of_their_mean_size": null}, "HSE06 against r²SCAN+rVV10": {"on_each_member's_sign": {"agree": 6, "disagree": 0}, "on_each_pair's_order": {"agree": 0, "disagree": 0, "too_close_to_tell": 15}, "mean_difference": 0.843, "mean_absolute_difference_as_percent_of_the_mean_size": 35.4, "mean_absolute_difference_in_changes_between_members_as_percent_of_their_mean_size": null}}}, {"quantity": "the barrier to uniform reversal by the layered hexagonal structure, in meV per formula unit", "methods_and_checks": ["DFT, from structures that the learned potential PET-MAD proposed. Each semilocal functional has its own relaxations, and any other method is a single point on those of r²SCAN+rVV10. A barrier is its top over the starting state, so it leaves out the larger climb from any lower structure on the way. Barriers have no measured values. The nearest checks against measurements follow, for r²SCAN+rVV10. The steepest slope of a uniform reversal's energy against its polarisation, in stress-free cells, against alloy films' coercive fields: 4.0 times as large on 9 values (mark 50%). This missed our marks. In clamped AlScN it's 6 times. Films switch by nuclei and moving walls. That slope's relative changes, against those of coercive fields: the changes are 39% off; 12 of 14 go the right way. This met our marks."], "members": [{"member": "n = 0 (Ga48N48)", "r²SCAN+rVV10": 490.2, "r²SCAN": 495.4, "PBEsol": 468.1, "LDA": 487.0, "HSE06": 489.7, "RPA@r²SCAN": 488.3}, {"member": "n = 2 (Ga46Yb2N48)", "r²SCAN+rVV10": 454.2, "r²SCAN": 460.5, "PBEsol": 431.8, "LDA": 448.4, "HSE06": 455.7}, {"member": "n = 4 (Ga44Yb4N48)", "r²SCAN+rVV10": 415.5, "r²SCAN": 422.3, "PBEsol": 393.2, "LDA": 407.7, "HSE06": 418.5}, {"member": "n = 8 (Ga40Yb8N48)", "r²SCAN+rVV10": 353.0, "r²SCAN": 360.8, "PBEsol": 330.1, "LDA": 340.9, "HSE06": 358.6}, {"member": "n = 12 (Ga36Yb12N48)", "r²SCAN+rVV10": 299.8, "r²SCAN": 308.3, "PBEsol": 277.5, "LDA": 285.2, "HSE06": 307.6}, {"member": "n = 16 (Ga32Yb16N48)", "r²SCAN+rVV10": 238.7, "r²SCAN": 247.9, "PBEsol": 218.8, "LDA": 223.4, "HSE06": 247.9}], "agreement": {"margin": 2.0, "all methods": {"on_each_member's_sign": {"agree": 6, "disagree": 0}, "on_each_pair's_order": {"agree": 15, "disagree": 0}}, "r²SCAN against r²SCAN+rVV10": {"on_each_member's_sign": {"agree": 6, "disagree": 0}, "on_each_pair's_order": {"agree": 15, "disagree": 0}, "mean_difference": 7.3, "mean_absolute_difference_as_percent_of_the_mean_size": 1.9, "mean_absolute_difference_in_changes_between_members_as_percent_of_their_mean_size": 1.5}, "PBEsol against r²SCAN+rVV10": {"on_each_member's_sign": {"agree": 6, "disagree": 0}, "on_each_pair's_order": {"agree": 15, "disagree": 0}, "mean_difference": -22.0, "mean_absolute_difference_as_percent_of_the_mean_size": 5.9, "mean_absolute_difference_in_changes_between_members_as_percent_of_their_mean_size": 0.9}, "LDA against r²SCAN+rVV10": {"on_each_member's_sign": {"agree": 6, "disagree": 0}, "on_each_pair's_order": {"agree": 15, "disagree": 0}, "mean_difference": -9.8, "mean_absolute_difference_as_percent_of_the_mean_size": 2.6, "mean_absolute_difference_in_changes_between_members_as_percent_of_their_mean_size": 5.1}, "HSE06 against r²SCAN+rVV10": {"on_each_member's_sign": {"agree": 6, "disagree": 0}, "on_each_pair's_order": {"agree": 15, "disagree": 0}, "mean_difference": 4.43, "mean_absolute_difference_as_percent_of_the_mean_size": 1.2, "mean_absolute_difference_in_changes_between_members_as_percent_of_their_mean_size": 3.9}}}, {"quantity": "the barrier on the lowest free path found, in meV per formula unit", "methods_and_checks": ["DFT, from structures that the learned potential PET-MAD proposed. Each semilocal functional has its own relaxations, and any other method is a single point on those of r²SCAN+rVV10. A barrier is its top over the starting state, so it leaves out the larger climb from any lower structure on the way. On a free path the rows of atoms needn't reverse in step, so its barrier depends on the cell's size. The main method is r²SCAN+rVV10. The other methods have only the saddle that is highest in the main one. Barriers have no measured values. The nearest checks against measurements follow, for r²SCAN+rVV10. The steepest slope of a uniform reversal's energy against its polarisation, in stress-free cells, against alloy films' coercive fields: 4.0 times as large on 9 values (mark 50%). This missed our marks. In clamped AlScN it's 6 times. Films switch by nuclei and moving walls. That slope's relative changes, against those of coercive fields: the changes are 39% off; 12 of 14 go the right way. This met our marks."], "members": [{"member": "n = 0 (Ga48N48)", "r²SCAN+rVV10": 126.2, "r²SCAN": 120.0, "PBEsol": 118.5, "LDA": 126.6, "HSE06": 116.4}, {"member": "n = 2 (Ga46Yb2N48)", "r²SCAN+rVV10": 114.4, "r²SCAN": 108.2, "PBEsol": 107.1, "LDA": 114.7, "HSE06": 104.5}, {"member": "n = 4 (Ga44Yb4N48)", "r²SCAN+rVV10": 104.2, "r²SCAN": 98.1, "PBEsol": 97.4, "LDA": 104.4, "HSE06": 94.1}, {"member": "n = 8 (Ga40Yb8N48)", "r²SCAN+rVV10": 97.5, "r²SCAN": 92.4, "PBEsol": 91.4, "LDA": 97.6, "HSE06": 88.6}, {"member": "n = 12 (Ga36Yb12N48)", "r²SCAN+rVV10": 84.7, "r²SCAN": 79.6, "PBEsol": 79.4, "LDA": 85.0, "HSE06": 75.1}, {"member": "n = 16 (Ga32Yb16N48)", "r²SCAN+rVV10": 66.4, "r²SCAN": 63.3, "PBEsol": 62.6, "LDA": 65.8, "HSE06": 59.4}], "agreement": {"margin": 2.0, "all methods": {"on_each_member's_sign": {"agree": 6, "disagree": 0}, "on_each_pair's_order": {"agree": 15, "disagree": 0}}, "r²SCAN against r²SCAN+rVV10": {"on_each_member's_sign": {"agree": 6, "disagree": 0}, "on_each_pair's_order": {"agree": 15, "disagree": 0}, "mean_difference": -5.3, "mean_absolute_difference_as_percent_of_the_mean_size": 5.4, "mean_absolute_difference_in_changes_between_members_as_percent_of_their_mean_size": 5.0}, "PBEsol against r²SCAN+rVV10": {"on_each_member's_sign": {"agree": 6, "disagree": 0}, "on_each_pair's_order": {"agree": 15, "disagree": 0}, "mean_difference": -6.17, "mean_absolute_difference_as_percent_of_the_mean_size": 6.2, "mean_absolute_difference_in_changes_between_members_as_percent_of_their_mean_size": 6.6}, "LDA against r²SCAN+rVV10": {"on_each_member's_sign": {"agree": 6, "disagree": 0}, "on_each_pair's_order": {"agree": 15, "disagree": 0}, "mean_difference": 0.117, "mean_absolute_difference_as_percent_of_the_mean_size": 0.3, "mean_absolute_difference_in_changes_between_members_as_percent_of_their_mean_size": 1.4}, "HSE06 against r²SCAN+rVV10": {"on_each_member's_sign": {"agree": 6, "disagree": 0}, "on_each_pair's_order": {"agree": 15, "disagree": 0}, "mean_difference": -9.22, "mean_absolute_difference_as_percent_of_the_mean_size": 9.3, "mean_absolute_difference_in_changes_between_members_as_percent_of_their_mean_size": 4.7}}}, {"quantity": "the polarisation that reverses by the layered hexagonal structure, in μC/cm²", "methods_and_checks": ["DFT, from structures that the learned potential PET-MAD proposed. Each semilocal functional has its own relaxations, and any other method is a single point on those of r²SCAN+rVV10. The nearest checks against measurements follow, for r²SCAN+rVV10. The polarisation, against the remanent one of AlScN, AlBN, AlYN, AlGdN, GaScN and ZnMgO films: 7% off on 15 values (mark 10%); the changes are 37% off; 6 of 6 go the right way. This met our marks."], "members": [{"member": "n = 0 (Ga48N48)", "r²SCAN+rVV10": 134.2, "r²SCAN": 133.5, "PBEsol": 133.7, "LDA": 136.6}, {"member": "n = 2 (Ga46Yb2N48)", "r²SCAN+rVV10": 131.6, "r²SCAN": 131.0, "PBEsol": 131.2, "LDA": 134.0}, {"member": "n = 4 (Ga44Yb4N48)", "r²SCAN+rVV10": 128.3, "r²SCAN": 127.7, "PBEsol": 128.0, "LDA": 130.7}, {"member": "n = 8 (Ga40Yb8N48)", "r²SCAN+rVV10": 122.3, "r²SCAN": 121.8, "PBEsol": 122.2, "LDA": 124.6}, {"member": "n = 12 (Ga36Yb12N48)", "r²SCAN+rVV10": 115.8, "r²SCAN": 115.5, "PBEsol": 115.9, "LDA": 118.1}, {"member": "n = 16 (Ga32Yb16N48)", "r²SCAN+rVV10": 109.4, "r²SCAN": 109.4, "PBEsol": 109.7, "LDA": 111.6}], "agreement": {"margin": 0.3, "all methods": {"on_each_member's_sign": {"agree": 6, "disagree": 0}, "on_each_pair's_order": {"agree": 15, "disagree": 0}}, "r²SCAN against r²SCAN+rVV10": {"on_each_member's_sign": {"agree": 6, "disagree": 0}, "on_each_pair's_order": {"agree": 15, "disagree": 0}, "mean_difference": -0.45, "mean_absolute_difference_as_percent_of_the_mean_size": 0.4, "mean_absolute_difference_in_changes_between_members_as_percent_of_their_mean_size": 2.5}, "PBEsol against r²SCAN+rVV10": {"on_each_member's_sign": {"agree": 6, "disagree": 0}, "on_each_pair's_order": {"agree": 15, "disagree": 0}, "mean_difference": -0.15, "mean_absolute_difference_as_percent_of_the_mean_size": 0.2, "mean_absolute_difference_in_changes_between_members_as_percent_of_their_mean_size": 3.2}, "LDA against r²SCAN+rVV10": {"on_each_member's_sign": {"agree": 6, "disagree": 0}, "on_each_pair's_order": {"agree": 15, "disagree": 0}, "mean_difference": 2.33, "mean_absolute_difference_as_percent_of_the_mean_size": 1.9, "mean_absolute_difference_in_changes_between_members_as_percent_of_their_mean_size": 0.8}}}]}